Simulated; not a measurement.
{"formula": "SrAuGa3", "space_group": "Cmcm", "property": "electric field gradients and quadrupole couplings", "method": {"name": "r²SCAN", "program": "dft", "known_error": "These runs use's own PAW data, which differ from the ground state's."}, "notes": ["The gradients are for atoms at rest. Vzz is the tensor's principal value of largest size. A coupling is the size of eQVzz/h, for the isotope's tabulated quadrupole moment Q (Stone, IAEA, INDC(NDS)-0833, 2021). A site's number counts its element's sites in the structure's order.", "Spin–orbit coupling is left out, which can move the gradients at and beside Au. In our tests it moved some heavy elements' by next to nothing, and Bi's in Bi₂Se₃ by over half."], "caution": "Some of these results are doubtful; see the notes after them.", "values": {"sites": {"Sr": {"Vzz_1e21_V_per_m2": 3.02, "asymmetry": 0.13, "isotope": "87Sr", "quadrupole_coupling_size_MHz": 22.3, "highest_NQR_line_MHz": 3.71}, "Au": {"Vzz_1e21_V_per_m2": 12.1, "asymmetry": 0.15, "Vzz_axis": "along c", "isotope": "197Au", "quadrupole_coupling_size_MHz": 160, "highest_NQR_line_MHz": 80.5}, "Ga1": {"Vzz_1e21_V_per_m2": -1.23, "asymmetry": 0.34, "isotope": "69Ga", "quadrupole_coupling_size_MHz": 5.07, "highest_NQR_line_MHz": 2.58}, "Ga2": {"Vzz_1e21_V_per_m2": -3.89, "asymmetry": 0.26, "isotope": "69Ga", "quadrupole_coupling_size_MHz": 16.1, "highest_NQR_line_MHz": 8.13}}}, "structure": {"cell": {"a": 6.303, "b": 10.867, "c": 6.143}, "sites": [["Sr", "4c", 0, 0.242, 0.25], ["Au", "4c", 0, 0.8782, 0.25], ["Ga", "4c", 0, 0.6421, 0.25], ["Ga", "8e", 0.2673, 0, 0]], "relaxed_in": "r²SCAN", "starting_structure": "a guess, made by putting other elements into another crystal's structure, and relaxing or resizing it with learned potentials"}, "ground_state": {"method": "r²SCAN", "program": "dft", "energy_above_hull_meV_per_atom": 0, "magnetic_order": "none"}, "notes_on_the_results": {"notes": ["By Löwdin's projections in the DFT code, Au's d orbitals hold 9.56 electrons, and dxy + dx²−y² − (dxz + dyz)/2 − dz² is 0.00, with z along the axis of Vzz. These counts move charge from anions to cations, so they compare only between sites with like neighbours, and to about 0.03 electron. A positive imbalance makes Vzz more positive, but uneven p orbitals, which aren't counted, often outweigh it.", "The gradient at Au is less sure than the known error says. Those of linear gold(I) were 11 to 38% too small, and those of square-planar gold(III) up to 1.9 mm/s off, most of all where the measured one is near zero.", "At Sr, Ga1 and Ga2, a coarser mesh of k-points may change the gradient by up to a quarter, or by 0.04 × 10²¹ V/m² where it is small."]}, "run_times": {"this_property": ["r²SCAN single point with electric field gradients (10 atoms, 2,000 k-points): 74 s on 4 vCPUs (Intel Xeon).", "r²SCAN single point with electric field gradients on a coarser k-mesh as a check (10 atoms, 900 k-points): 92 s on 4 vCPUs (Intel Xeon).", "r²SCAN single point (10 atoms, 448 k-points): 39 s on 4 vCPUs (AMD EPYC).", "Together these used 14 vCPU-minutes."]}}